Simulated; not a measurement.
{"formula": "La3Al2Si2", "space_group": "C2/m", "property": "optical response and colour of a metal", "method": {"name": "r²SCAN", "program": "dft", "known_error": "In our tests on 21 metals, its reflectance near 633 nm missed the measured one by 4 percentage points in the median, but by 19 to 28 in copper, TiN and AuAl₂, and in an earlier test by 38 in VN."}, "notes": ["The spectrum is that of independent particles, without local fields or spin–orbit coupling. The free electrons' damping isn't calculated, but taken as 0.1 eV. The transitions between bands are smeared by 0.1 eV, and their lifetimes, which would smooth peaks and dips, are left out.", "A reflectance is a flat surface's at normal incidence, and the colour is that of its mirror reflection in daylight. They and ε are means over polarisations. The film is free-standing and has that mean ε, and the sunlight is AM1.5G. The sphere is far smaller than the wavelength, and a value for a range is a mean over photon energy.", "r²SCAN misplaces the f levels of La, so the transitions from or to them are unreliable.", "The lowest plasmon is taken as the first energy at which ε₁ rises through zero with an ε₂ under 2, or under 5 if that zero is sharp. The strongest peak of energy loss can lie far higher. Over 8 eV ε₁ often grazes zero, so the plasmon can be many eV wide, and another zero could have counted. Its energy hasn't been tested against measurement."], "caution": "The crystal's structure or ground state is in some doubt; see the notes after the results.", "structure": {"cell": {"a": 11.334, "b": 4.575, "c": 7.241, "beta": 110.1}, "sites": [["La", "2a", 0, 0, 0], ["La", "4i", 0.1757, 0, 0.5978], ["Al", "4i", 0.2959, 0, 0.0843], ["Si", "4i", 0.4873, 0, 0.6649]], "relaxed_in": "r²SCAN", "starting_structure": "a calculated one from the Alexandria database"}, "values": {"unscreened_plasma_energy_of_free_electrons_eV": 2.57, "least_unscreened_plasma_energy_over_polarisations_eV": 2.3, "polarisation_of_plasmon_and_onset": "in the direction in which the crystal conducts best", "lowest_plasmon_eV": 13.02, "interband_onset_eV": null, "reflectance_percent": {"450 nm": 49, "550 nm": 52, "633 nm": 49, "650 nm": 50}, "permittivity_at_633_nm": {"ε1": 4.5, "ε2": 19}, "interband_ε2": {"0.5 eV": 45, "0.75 eV": 41, "1 eV": 27, "1.25 eV": 24, "1.5 eV": 22, "2 eV": 19, "3 eV": 15, "5 eV": 8.4}, "colour_CIELAB": {"L*": 76, "a*": -2, "b*": 2, "C*": 3}, "sunlight_absorbed_by_an_opaque_piece_percent": 47, "daylight_through_a_10_nm_film_percent": 24, "width_of_hyperbolic_range_eV": 0.0, "absorption_of_a_small_sphere_in_water_um2_per_um3": {"400 to 700 nm": 14, "700 to 1350 nm": 5.5}, "mean_interband_ε2_from_800_to_2500_nm": 31}, "ground_state": {"method": "r²SCAN", "program": "dft", "energy_above_hull_meV_per_atom": 62, "magnetic_order": "none"}, "notes_on_the_results": {"notes": ["The free electrons' plasma energy is 2.57 eV (3.0 at 11° from c, 2.4 along b and 2.3 at 31° from a). The plasmon is given for light polarised in the direction in which the crystal conducts best. That polarisation's ε₁ first rises through zero at 0.93 eV, but with an ε₂ of 24 that is too damped to count as a plasmon. The lowest zero that is sharp, or has little loss, is the plasmon at 13.02 eV.", "For light polarised in the direction in which the crystal conducts best, the ε₂ of the transitions between bands is already over 1 at 0.3 eV, the lowest energy that is looked at, so no onset is given. A clear window, in which it stays under 1 just above the plasmon, is looked for only where the plasmon lies under 5 eV.", "At 633 nm, depending on the polarisation, the reflectance runs from 47 to 52%, a contrast of 5 points.", "The absorption of a small sphere of it in water has no strong, clear peak between 0.5 and 5 eV, but rises to 63 μm² per μm³ by 5 eV. The sphere's plasmon needs ε₁ near −3.5 and a small ε₂.", "From 2.15 eV to 3.28 eV, ε₁ is negative for one polarisation and positive for another, and that is the widest of several such stretches. But to count as hyperbolic it has to be larger in size than ε₂ in both, and no such range is 0.05 eV wide. Within that stretch it comes nearest at 2.32 eV, where ε is −3.4 + 19i at 49° from a and 5.2 + 19i along b.", "The remaining notes are on the crystal's structure and ground state.", "The crystal lies 62 meV per atom above another structure of this formula, one built by analogy with a form of Ba₃Al₂Si₂, in space group Immm."]}, "run_times": {"this_property": ["r²SCAN single point with independent-particle optics (7 atoms, 392 k-points, 196-point k-mesh for the optics, 110 bands, k·p interpolation between the k-points): 2.9 min on 4 vCPUs (Intel Xeon)."]}}